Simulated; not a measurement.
{"formula": "RbPuAu2Sb2", "space_group": "P-3m1", "property": "magnetic ground state among collinear orders", "method": {"name": "r²SCAN+rVV10", "program": "dft", "known_error": "On compounds of Ce, Yb and the actinides in our tests, it told rightly whether a magnet has a net moment or is an antiferromagnet in 29 of 41, and gave moments to 30 of 43 that have no magnetic order."}, "notes": ["The moments are spins alone, and a site's is that within a sphere whose radius is about 0.4 of its atom's shortest bond.", "The values with spin–orbit coupling rest on a further run, with no atom moved and the spins started along c. All the others leave it out. A small change in an actinide's spin doesn't show that the coupling matters little.", "A partly filled 5f shell has several states in r²SCAN, and a calculation can end in one that is up to 0.1 eV per atom above the lowest, with another gap and another ranking of the magnetic orders. In our tests, r²SCAN's volumes for metals with moments on plutonium ran from 6% too small to 10% too large.", "The moments on plutonium are the spins alone, without the orbital moment, which opposes the spin and is usually as large or larger. The real moments on plutonium, and their order, may be quite different, and in many such metals they vanish. With five 5f electrons plutonium's real moment is about 1 μB at most, and with six it is zero, so a larger spin here doesn't mean a larger real moment.", "DFT can miss strong correlation in the 5f bands of plutonium, so the real states at the Fermi level may be quite different.", "r²SCAN+rVV10 can give a metal moments that are too large, or that the real one lacks, and can choose the wrong order."], "caution": "Some of these results are doubtful; see the notes after them.", "structure": {"cell": {"a": 4.641, "c": 9.399}, "sites": [["Rb", "1a", 0, 0, 0], ["Pu", "1b", 0, 0, 0.5], ["Au", "2d", "1/3", "2/3", 0.3152], ["Sb", "2d", "1/3", "2/3", 0.7243]], "relaxed_in": "r²SCAN+rVV10", "starting_structure": "a calculated one from the Alexandria database"}, "values": {"magnetic_order": "antiferromagnetic", "kind_of_order_is_decided_in_this_method": true, "net_moment_μB_per_formula_unit": 0.0, "site_moments_μB": {"Pu": [5.05, -5.05]}, "with_spin_orbit": {"sizes_of_spin_moments_μB": {"Pu": 4.81}}, "without_it_on_the_same_k_points": {"sizes_of_spin_moments_μB": {"Pu": 5.05}}}, "ground_state": {"method": "r²SCAN+rVV10", "program": "dft", "energy_above_hull_meV_per_atom": 0}, "notes_on_the_results": {"notes": ["By their coarse meshes of k-points, the list's energies can be several meV off.", "Spins are opposed in 2/3 of the Pu–Pu pairs at 4.64 Å. The spins form alternating (011) layers, 3.7 Å apart.", "This is the lowest state found from four collinear starts. The list's distances and energies, per Pu, are from rougher runs with fewer k-points, on the structure relaxed from parallel spins. With the two compared states relaxed and with the full k-points, this state lies 94 meV per Pu below parallel spins.", "The ground state's bands, in r²SCAN+rVV10, touch or overlap only slightly, and that functional can close a real gap.", "Spin–orbit coupling takes the ground state's density of states at the Fermi level from 0.08 to 0.95 per eV per atom. So large a change may come from a sharp peak, and is then unreliable."]}}